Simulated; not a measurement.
{"formula": "Ag2MgGeSe4", "space_group": "I-4", "property": "lattice thermal conductivity", "of": {"temperature_K": 600}, "method": {"name": "the phonons' Boltzmann equation with three-phonon, four-phonon and isotope scattering, and wave-like tunnelling between branches, on forces from r²SCAN+rVV10", "program": "The DFT code, phono3py 4.13 and FourPhonon 1.3, with our own scripts for the force constants", "known_error": "In our tests near 300 K, some in PBEsol, crystals that were too anharmonic for this method or had imaginary modes came out at 0.3 to 4 times the measured value."}, "notes": ["The crystal is taken as perfectly ordered, and any mixing of its elements on one kind of site, as in a solid solution, would usually lower the conductivity, and greatly if their masses differ widely.", "An element's sites are numbered in the order in which the structure lists them.", "Wavevectors q are in the reciprocal axes of the conventional cell.", "The remaining notes are on the crystal's structure and ground state.", "r²SCAN+rVV10 puts Cu's and Ag's filled d levels too high, so such a compound's gap is typically 0.6 to 1.1 eV too narrow, and can close."], "caution": "Some of these results are doubtful; see the notes after them.", "values": {"conductivity_W_per_m_K": null}, "structure": {"cell": {"a": 5.997, "c": 11.311}, "sites": [["Ag", "2a", 0, 0, 0], ["Ag", "2c", 0, 0.5, 0.25], ["Mg", "2b", 0, 0, 0.5], ["Ge", "2d", 0, 0.5, 0.75], ["Se", "8g", 0.2252, 0.2665, 0.63]], "relaxed_in": "r²SCAN+rVV10", "starting_structure": "a calculated one from the Alexandria database"}, "ground_state": {"method": "r²SCAN+rVV10", "program": "dft", "energy_above_hull_meV_per_atom": 29, "magnetic_order": "none"}, "notes_on_the_results": {"notes": ["The conductivity isn't settled, since in displacements as large as thermal motion's at 600 K the cubic forces are 32.3% of the harmonic ones, and we trust force constants of the lattice at rest only up to 30%. The fitted force constants give no imaginary phonon.", "Its phonons' widths are on average 20.2% of their frequencies, counting none as over 100%, where we trust this perturbation theory only up to 8%. Without four-phonon scattering, whose calculated rates are unsure once they are so high, the mean width would be 10.2%. The solution itself came to 0.32 W/(m K), as a mean over directions. That and the figures below may be far off, and count as no values. In our tests, crystals that were too anharmonic mostly came out at 0.4 to 0.9 times their measured conductivities, but CuI at 4 times. The force constants were fitted to the forces in 178 randomly displaced supercells, with Born charges found by perturbation theory with r²SCAN.", "By direction, the solution came to 0.33 W/(m K) in the plane of a and b, and 0.31 along c.", "The heat capacity is 1.61 MJ/(m³ K). In displacements as large as classical thermal motion's, the cubic forces are 32% of the harmonic ones. The strongest bonds set that figure, which says little of a loosely held atom. Over all the modes, most of which carry little heat, the phonons' widths are on average 20.2% of their frequencies, and would be 10.2% without four-phonon scattering. Four-phonon collisions make 45% of the scattering of those that carry the heat.", "Half of the heat is carried by phonons below 36 cm⁻¹, and nine tenths below 107, in a spectrum that reaches 305 and whose widest gap runs from 204 to 262. Half is carried by free paths of over 0.85 nm, in modes that hold 2.7% of the heat capacity. Half is carried by phonons that are faster than 1.3 km/s, and half by those that live longer than 0.71 ps. These medians follow whichever modes still carry the heat, so more scattering can raise them.", "By frequency, in steps of 20 cm⁻¹ from zero, the shares of the heat are 18, 39, 13, 6, 11, 5, 3 and 2%, with 4% above 160. By branch, counted from the lowest at each wavevector, the first 6 carry 9, 9, 8, 11, 28 and 5%, and the other 18 together 30%.", "These are the 8 modes with the largest shares of the heat on this mesh of 1,210 wavevectors, each with its number of equivalent wavevectors, its frequency, speed and lifetime, and their joint share: branch 5 at q = (0, 0, 1/5), ×2, 20 cm⁻¹, 3.2 km/s, 6.5 ps, 4.8%; branch 5 at q = (1/11, 0, 0), ×4, 19 cm⁻¹, 3.2 km/s, 3.9 ps, 4.6%; branch 5 at q = (1/11, 0, 1/5), ×8, 29 cm⁻¹, 3.1 km/s, 2.0 ps, 4.3%; branch 5 at q = (1/11, 1/11, 0), ×4, 27 cm⁻¹, 3.6 km/s, 2.5 ps, 3.4%; branch 5 at q = (1/11, 1/11, 1/5), ×8, 36 cm⁻¹, 3.1 km/s, 1.0 ps, 1.8%; branch 1 at q = (1/11, 0, 0), ×4, 7 cm⁻¹, 1.5 km/s, 5.2 ps, 1.3%; branch 2 at q = (1/11, 0, 0), ×4, 9 cm⁻¹, 1.8 km/s, 3.8 ps, 1.3%; branch 1 at q = (1/11, 1/11, 0), ×4, 9 cm⁻¹, 1.2 km/s, 8.9 ps, 1.3%. The modes nearest Γ also stand for the longer waves that the mesh misses, so their shares, and those of the lowest frequencies, depend on the mesh. The four-phonon rates are sampled at random, so the lifetime and share of a mode that is scattered mostly that way can be far off.", "It would be 37% higher without four-phonon scattering, the same with one isotope of each element, and 1% lower by relaxation times, which treat every collision as resisting the flow. Tunnelling between modes gives 68% of it, or 0.22 W/(m K), which is left out of the shares of the heat above. Our own correction for the longest sound waves, which phono3py's mesh samples poorly, gives 3% of the conductivity. In grains of 100 nm, whose walls scatter every phonon, it is 0.32 W/(m K), or 100% as much. Of the heat in those grains, tunnelling aside, half is carried below 36 cm⁻¹ and nine tenths below 108, and the lowest three branches carry 27%. With the bulk crystal's tunnelling, the conductivity within such a grain is 0.33 W/(m K) along a, 0.33 along b and 0.30 along c. Tunnelling isn't calculated again for the mean values without four-phonon scattering, with one isotope of each element and in grains, but is held at 0.22 W/(m K).", "By the fitted force constants, the lowest optical mode at Γ is 14 cm⁻¹, moving the atoms mostly perpendicular to c, with 64% of its kinetic energy on Ag (34% on Ag2 and 30% on Ag1) and 33% on Se; and the lowest mode of the waves that double the cell, at the zone-boundary point q = (0, 0, 1), is 21 cm⁻¹, moving the atoms mostly perpendicular to c, with 67% of its kinetic energy on Ag (42% on Ag2 and 25% on Ag1) and 32% on Se. Under 40 cm⁻¹ the fit can be off by tens of cm⁻¹, and can hide a weak instability.", "At 600 K its phonons are strongly damped. Heat then also shifts their frequencies, which is left out, and can change the value by a third or more.", "A separate calculation of its harmonic spectrum, by frozen waves, found no imaginary mode at its own wavevectors."]}, "run_times": {"this_property": ["Drawing of randomly displaced supercells: 1 s on 4 vCPUs (AMD EPYC).", "r²SCAN+rVV10 single point, 144 runs: from 7 s (32 atoms, 9 k-points) to 41 s (40 atoms, 16 k-points) on 16 vCPUs, summing to 32 min.", "r²SCAN+rVV10 single point, 38 runs (24 atoms): from 19 s (9 k-points) to 27 s (12 k-points) on 4 vCPUs (AMD EPYC), summing to 15 min.", "r²SCAN DFPT permittivity and Born charges with their ground state (8 atoms, 128 k-points, 432-point k-mesh for the density and further k-points of its own for the field's response): 7.6 min on 4 vCPUs (Intel Xeon).", "phono3py and FourPhonon, phonon Boltzmann transport with three-phonon scattering and randomly sampled four-phonon processes, after a fit of force constants to given forces (8 atoms, 1,210 three-phonon q-points): 2.3 min on 16 vCPUs (AMD EPYC).", "Together these used 10 vCPU-hours."]}}